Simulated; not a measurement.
{"step": "AlI* → Al* + I*", "face": "Al₃Ti(110)", "about": "Part of a network of reactions for the thermal atomic layer deposition of Al3Ti on itself. The slab was cut from the crystal at rev-vdW-DF2's lattice (a = 3.833, c = 8.610 Å), and is 8.1 Å thick, with its lowest 57% of atoms held and Al outermost. In rev-vdW-DF2 it had the lowest surface energy of 23 endings of 9 low-index faces that aren't polar, each in its smallest cell, at chemical potentials midway between those of the film's equilibria with its two neighbouring solids. In rev-vdW-DF2's tests of this slab with Cl, CO and an adatom, a finer k-mesh than the energies' moved an energy of adsorption by up to 0.03 eV (1.9%), a wider cell (where the site was the same) by 0.007 eV (0.5%), and more held layers by 0.07 eV (4.5%), where the percentages are of those energies' mean size.", "method": "Plane-wave PAW DFT in our DFT code. rev-vdW-DF2 made the structures and vibrations, from starts that learned potentials proposed, and r²SCAN+rVV10, optB88-vdW and RPBE are single points on those structures. optB88-vdW is close kin to rev-vdW-DF2, so their agreement shows little, and RPBE has no dispersion, so it binds large fragments too weakly. A star marks what is adsorbed. Each fragment is alone in its cell on a clean face, where a film that grows is crowded and rough. Energies are electronic, with no zero-point energy unless they say so. The slab is Al66Ti18, with its lowest 48 atoms held, in a cell of 1.40 nm² by 25 Å, with a dipole correction. Its k-mesh is 2×2 shifted for structures and 3×3 shifted for energies, which are extrapolated from a Gaussian smearing of 0.2 eV. Each energy had a search for lower electronic states. rev-vdW-DF2's also tested for a magnet, and the other methods have spin only where it found one. Wavenumbers are with the slab held still, so by the reduced mass the stretch of a bond to one of its atoms is too low, by up to about half where that atom is much the lighter. Reactants and products are each at their lowest found, and apart, from runs that aren't among those timed here. Free molecules and solids were relaxed in rev-vdW-DF2 too, in cells and meshes of their own, and each method has one cutoff for them and the slab. Atoms count as bonded within 1.22 times the sum of their covalent radii plus 0.1 Å, and hollows of different stacking aren't told apart.", "search": "The learned potential PET-MAD began 18 scans and 40 guesses with the bonds half made, and refined the lowest, which it also tried at 24 other places. Another learned potential climbed from 32 copies of the lowest tops. DFT tried 2 of the lowest paths, and a lower one may exist. Moves between sites and conformers are taken to be faster than the step. One calculator jumped between all these structures, which is the likely cause of any warning on its trajectory's energy.", "known_errors": ["Against 15 barriers of small molecules on Ru, Rh, Ir and NiAl, derived from measurements (three are those of functionals that match molecular beams, one of them RPBE), the mean absolute error was 0.41 eV (46% of the mean size) in rev-vdW-DF2, 0.50 (55%) in r²SCAN+rVV10, 0.35 (39%) in optB88-vdW and 0.16 (18%) in RPBE. On average rev-vdW-DF2 put the 7 from the gas 0.56 eV (77%) too low, the 5 splittings on the surface 0.29 eV (31%) too low and the 3 recombinations 0.28 eV (22%) too high. In rev-vdW-DF2, 29 differences between them of over 0.2 eV (0.87 on average) were 58% off, and 86% had the right sign. So rev-vdW-DF2 missed our pass mark (0.2 eV and 25%, with differences under 50% off and 85% right in sign). RPBE met it. Trends between faces are barely tested. No measured case had a halogen, a precursor or a large ligand, or was on Mo or a silicide.", "In all 26 whole reactions that were checked against tabulated enthalpies (of metal halides, carbonyls and RuO₄), all four methods put the way from the gaseous precursor to the film too far uphill, by a mean 1.6 to 1.9 eV a molecule (47% to 57% of the mean size). Their spread doesn't show this error, and how it's shared among the steps is unknown.", "A random 162 steps were searched again on PET-MAD alone, about three times as hard and from another seed. In rev-vdW-DF2 its top was over 0.1 eV lower (about 14% of a typical barrier) in 24, and that much higher in 11. Only 10 of the lower ones were converged saddles that lead to the products, and those were at most 0.5 eV lower.", "As a test of the program alone, VASP made r²SCAN+rVV10 single points on the same structures for 1099 steps of smaller fragments without spin. Its barriers differed from our DFT code's by a mean 0.004 eV (0.6% of their mean size), and by at most 0.03."], "outcome": "The top is a saddle that was converged on DFT's forces, with a negative curvature along its mode. DFT relaxations from its two sides gave the structures before and after it. Those could stop at 0.05 eV/Å, so either may be a shelf and no true minimum.", "top_above_the_reactants_eV": {"rev-vdW-DF2": 0.52, "r²SCAN+rVV10": 0.62, "optB88-vdW": 0.52, "RPBE": 0.57, "range": "0.10 eV, 18% of their mean size (0.10 eV without RPBE)"}, "top_above_the_free_molecule_eV": {"rev-vdW-DF2": -1.68, "r²SCAN+rVV10": -2.01, "optB88-vdW": -1.59, "RPBE": -1.28, "range": "0.73 eV, 45% of their mean size (0.42 eV without RPBE)", "signs": "agree"}, "reaction_energy_eV": {"rev-vdW-DF2": 0.14, "r²SCAN+rVV10": 0.19, "optB88-vdW": 0.15, "RPBE": 0.2, "range": "0.06 eV, 35% of their mean size (0.05 eV without RPBE)", "signs": "agree"}, "rates": {"about": "By transition-state theory, at kT/h over the highest in free energy of the top and the two sides, with no tunnelling, diffusion or count of equivalent paths. Where two fragments meet, a constant is per site, and is to be multiplied by both coverages. The adsorbate's atoms vibrate harmonically on a rigid slab, with imaginary modes and those under 50 cm⁻¹ raised to that, which understates the entropy of what is loosely bound.", "°C": [200, 300, 400], "forward": {"rev-vdW-DF2_zero_point_change_to_the_top_eV": -0.01, "rev-vdW-DF2_prefactor_over_the_top_at_300_°C_per_s": "2.2e+12", "log10_rate_constant_per_s": {"rev-vdW-DF2": [6.9, 7.9, 8.6], "r²SCAN+rVV10": [5.8, 7.0, 7.8], "optB88-vdW": [6.9, 7.9, 8.5], "RPBE": [6.4, 7.5, 8.2], "range": [1.1, 0.9, 0.8], "range_without_RPBE": [1.1, 0.9, 0.8]}}, "backward": {"rev-vdW-DF2_zero_point_change_to_the_top_eV": 0.0, "rev-vdW-DF2_prefactor_over_the_top_at_300_°C_per_s": "1.8e+12", "log10_rate_constant_per_s": {"rev-vdW-DF2": [8.3, 9.0, 9.5], "r²SCAN+rVV10": [7.7, 8.5, 9.1], "optB88-vdW": [8.3, 9.0, 9.5], "RPBE": [8.4, 9.0, 9.5], "range": [0.7, 0.5, 0.4], "range_without_RPBE": [0.6, 0.5, 0.4]}}, "from_the_gas": {"about": "Of an ideal gas that is trapped at every collision, and then either leaves or takes this step, on 15 sites a nm².", "collisions_per_site_and_s_at_10_Pa": [6500.0, 5900.0, 5500.0], "log10_chance_per_collision": {"rev-vdW-DF2": [0.0, 0.0, 0.0], "r²SCAN+rVV10": [0.0, 0.0, 0.0], "optB88-vdW": [0.0, 0.0, 0.0], "RPBE": [0.0, 0.0, 0.0], "range": [0.0, 0.0, 0.0], "range_without_RPBE": [0.0, 0.0, 0.0]}}}, "in_rev-vdW-DF2": {"apart": {"AlI*": "Al to 4 Al and 1 Ti", "Al*": "Al to 5 Al", "I*": "I to 2 Al"}, "along_the_path": {"before": {"eV_against_the_top_on_the_structures_mesh": -0.3, "parting_Al1–I2_Å": 2.53, "bonded": "Al to 5 Al and 1 Ti"}, "top": {"eV_against_the_top_on_the_structures_mesh": 0.0, "parting_Al1–I2_Å": 3.02, "bonded": "Al to 5 Al; I to 1 Al"}, "after": {"eV_against_the_top_on_the_structures_mesh": -0.3, "parting_Al1–I2_Å": 4.12, "bonded": "Al to 5 Al; I to 2 Al"}}, "at_the_top": {"bonds_to_the_slab_Å": {"Al1–Al(s)": [2.63, 2.79, 2.8, 2.81, 2.88], "I2–Al(s)": [2.79]}, "own_bonds_Å": {"Al1–I2": 3.02}, "bader_charge_e": -0.48, "bader_charges_e": {"Al1": 0.18, "I2": -0.66}, "work_function_eV": {"clean": 4.3, "with_it": 4.56}, "largest_move_of_a_slab_atom_Å": 0.25, "wavenumbers_cm-1": "34i 22 73 111 192 206", "structure_Å": "Al1 0.00 0.00 1.27; I2 1.90 -1.77 2.81; Al(s) 0.05 -0.01 -1.35; Al(s) 1.40 -2.22 0.11; Al(s) -1.29 2.15 0.05; Al(s) -1.28 -2.16 0.04; Al(s) 1.39 2.13 0.07"}}, "notes": ["No barrier was sought between the gas and its adsorbed state."], "run_times": ["a search for a fragment's poses with the learned potential PET-MAD (86 atoms): 108 s on 16 vCPUs (AMD EPYC).", "a search for a step's saddles with the learned potential PET-MAD (86 atoms): 695 s on 16 vCPUs (Intel Xeon).", "rev-vdW-DF2 search for a saddle and its ends in our DFT code, with the learned potential PET-MAD choosing the steps (86 atoms): 3,288 s on 16 vCPUs (Intel Xeon).", "rev-vdW-DF2 relaxation of a slab in our DFT code (84 atoms): 22 s on 16 vCPUs (AMD EPYC).", "rev-vdW-DF2 single point on a slab in our DFT code, with a search for lower electronic states, 3 runs (84 to 86 atoms): 16 to 228 s each on 16 vCPUs (AMD EPYC).", "r²SCAN+rVV10 single point on a slab in our DFT code, with a search for lower electronic states, 2 runs (84 to 86 atoms): 87 to 384 s each on 16 vCPUs (AMD EPYC, Intel Xeon).", "optB88-vdW single point on a slab in our DFT code, with a search for lower electronic states, 2 runs (84 to 86 atoms): 23 to 178 s each on 16 vCPUs (AMD EPYC, Intel Xeon).", "RPBE single point on a slab in our DFT code, with a search for lower electronic states, 2 runs (84 to 86 atoms): 21 to 165 s each on 16 vCPUs (AMD EPYC, Intel Xeon).", "searches for saddles and their ends with a learned potential, and not DFT (86 atoms): 20 s on one shared H100.", "rev-vdW-DF2 force constants of an adsorbate by finite differences in our DFT code (86 atoms): 108 s on 16 vCPUs (AMD EPYC)."]}